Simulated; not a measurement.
{"formula": "Lu2Si2O7", "space_group": "C2/m", "property": "refractive index and optical absorption", "method": {"name": "r²SCAN by independent particles, moved to HSE06's gap, without excitons, local fields, phonons or spin–orbit coupling", "program": "dft", "known_error": "In our tests on 54 crystals with direct gaps over 1.2 eV, it missed the refractive index measured below the gap by 3% on average, while Abbe numbers were about a quarter too high, and absorption near the edge was often only half the measured."}, "notes": ["r²SCAN puts lutetium's filled 4f level too high, so it may form the valence top here or mix into it, where a real crystal's doesn't.", "The onsets share the error of HSE06's gap. In our tests on 19 crystals other than halides to which it gave over 6 eV, HSE06 missed the measured gap, mostly an edge of absorption, by 0.65 eV on average, and was usually too narrow.", "The remaining notes are on the crystal's structure and ground state.", "The gap in r²SCAN is typically 20 to 30% too narrow, by our tests."], "caution": "Some of these results are doubtful; see the notes after them.", "values": {"refractive_index_at_long_wavelengths": 1.73, "electronic_permittivity": 3.0, "refractive_index_at_589_nm": 1.75, "refractive_index_at_589_nm_by_polarisation": {"at 3° from c": 1.72, "along b": 1.76, "nearly perpendicular to the bc plane": 1.77}, "birefringence_at_long_wavelengths": 0.047, "birefringence_at_589_nm": 0.05, "abbe_number": 68, "onset_of_direct_absorption_at_1_per_μm_eV": 7.09, "onset_above_band_gap_eV": 0.55, "onset_of_direct_absorption_at_10_per_μm_eV": 7.98, "direct_absorption_at_589_nm_per_μm": 0, "efficiency_of_an_ideal_solar_cell_0.5_μm_thick_by_direct_absorption_percent": 0.0}, "measured": ["The measured optical gap is 7.15 eV, at the exciton peak, at 10 K, by luminescence excitation spectroscopy, on a single crystal, taken here to be of the form with space group C2/m (Pfeiffer et al., Physical Review B, 2005).", "A measured optical gap includes the effect of vibrations, which usually narrow it, by as much as 1 eV in the widest gaps. The exciton's binding lowers it too, and only some calculations include that. It can lie above a calculated one where the gap is indirect or forbidden, or where it is read from a Tauc plot, which depends on the kind of transition that is assumed.", "Measured on Lu2Si2O7 (C2/m): refractive index 1.74 (Ce-doped)."], "structure": {"cell": {"a": 6.758, "b": 8.83, "c": 4.727, "beta": 102.08}, "sites": [["Lu", "4g", 0, 0.3075, 0], ["Si", "4i", 0.22, 0, 0.4114], ["O", "2c", 0, 0, 0.5], ["O", "4i", 0.3846, 0, 0.7154], ["O", "8j", 0.2362, 0.1516, 0.2197]], "relaxed_in": "r²SCAN", "starting_structure": "a measured one from the Crystallography Open Database"}, "ground_state": {"method": "r²SCAN", "program": "dft", "energy_above_hull_meV_per_atom": 0, "magnetic_order": "none"}, "notes_on_the_results": {"notes": ["Every transition is moved up by 1.23 eV, which makes the least direct gap 6.54 eV, as in HSE06. That is also its band gap.", "The transition across r²SCAN's least direct gap, at Γ, is weak: its Kane energy 2|p|²/m is 0.57 eV, as a mean over polarisations. The first transition at that point whose mean Kane energy is 1 eV or more lies 0.63 eV higher.", "Direct absorption that is under 1 per μm, but can still matter in a thick piece, begins at the least direct gap of 6.54 eV.", "Some polarisation reaches 1 per μm at 6.62 eV, and at 7.54 eV all of them do, a spread of 0.92 eV.", "Up to 14 eV, the mean ε₂, smoothed, has a peak of 4.1 at 12.0 eV.", "Spin–orbit coupling, which is left out, narrows the band gap by 0.08 eV, and may move the onsets by as much."]}, "run_times": {"this_property": ["HSE06 single point with band energies (11 atoms, 36 k-points, bands at 2 k-points): 16 s on 16 vCPUs (AMD EPYC).", "r²SCAN single point with independent-particle optics, 2 runs (11 atoms, 128 k-points): 8 s (1 k-point for the optics, 31 empty bands) and 2.1 min (42 empty bands) on 4 vCPUs (AMD EPYC).", "Together these used 13 vCPU-minutes."]}}